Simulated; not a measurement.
{"formula": "CaO", "space_group": "Fm-3m", "property": "sound speeds, the Debye temperature, and rough estimates of the thermal conductivity", "method": {"name": "Christoffel's equation for sound, starting from the crystal as relaxed in vdW-DF-cx", "program": "VASP 6.6.1", "run_in": "vdW-DF-cx", "by_quantity": ["Debye temperature, longitudinal speed of sound, transverse speed of sound: vdW-DF-cx, from the elastic constants"], "in_general": "The elastic constants, from strained cells in the ground state's own method, give the speeds and the Debye temperature. Cahill's model gives the conductivity of a glass, and Slack's formula a rough one for the crystal, with no scattering calculated and the anharmonicity guessed from Poisson's ratio. In our test on 51 measured crystals, with r²SCAN's elastic constants, Slack's was typically off by a factor of 2.6, either way. The ground state's own program gives the stresses. Our own scripts fit the elastic constants to them, and apply the published formulas."}, "values": {"longitudinal_sound_speed_of_a_polycrystal_in_km/s": 8.05, "shear_sound_speed_of_a_polycrystal_in_km/s": 4.86, "Debye_mean_of_the_sound_speeds_in_km/s": 5.37, "highest_sound_speed_in_any_direction_in_km/s": 8.22, "lowest_sound_speed_in_any_direction_in_km/s": 4.72, "acoustic_impedance_of_a_polycrystal_in_MRayl": 27.6, "Debye_temperature_from_the_elastic_constants_in_K": 670, "least_lattice_thermal_conductivity_at_300_K_by_Cahill's_model_in_W/(m_K)": 1.33, "lattice_thermal_conductivity_at_300_K_by_Slack's_formula_in_W/(m_K)": 76.8}, "structure": {"cell": {"a": 4.774}, "sites": [["Ca", "4a", 0, 0, 0], ["O", "4b", 0.5, 0.5, 0.5]], "relaxed_in": "vdW-DF-cx", "starting_structure": "a measured one from the Crystallography Open Database"}, "notes_on_the_results": {"notes": ["Sound, from the elastic constants by VASP's vdW-DF-cx: in a polycrystal 8.05 km/s lengthwise and 4.86 in shear, from a bulk modulus of 114 GPa, a shear modulus of 80.8 GPa and a density of 3.42 g/cm³. Its acoustic impedance is 27.6 MRayl.", "The three waves' speeds in km/s are 8.22, 4.72 and 4.72 along a. Over all directions they range from 4.72 to 8.22.", "Debye temperature: 670 K, from a mean speed of 5.37 km/s, which is over the single crystal's directions and weights the slowest waves most.", "Cahill's model gives 1.33 W/(m K) at 300 K for the conductivity that its lattice would have as a glass, which is roughly the least that it could have.", "Slack's formula gives 77 W/(m K) at 300 K, for 2 atoms in the primitive cell and a Grüneisen parameter of 1.34, which is only guessed from Poisson's ratio, 0.21. No scattering of phonons was calculated."]}, "run_times": {"this_calculation": ["The learned potential PET-OMat, finite-difference Hessian to precondition DFT's relaxation, 2 runs (2 atoms): 1 s each on 4 vCPUs (AMD EPYC).", "VASP, vdW-DF-cx relaxation in a fixed cell for the elastic constants, 2 runs (2 atoms, 9×9×9 k-mesh, 1 step): 13 to 17 s each on 16 vCPUs (AMD EPYC).", "Together these used 8.1 vCPU-minutes."]}}